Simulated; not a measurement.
{"formula": "Sr2SnS4", "space_group": "Ama2", "property": "point defect", "of": {"defect": "interstitial H"}, "method": {"name": "r²SCAN+rVV10 supercell at one k-point, searched from several starting structures in PBEsol, corrected for its size, and set against HSE06's band edges", "program": "VASP 6.6.1, with our DFT code for the band edges and the permittivity, and pydefect 0.10.1 for the correction", "known_error": "Hydrogen's levels were 0.07 eV from measured ones on average in eight semiconductors, though in wide gaps it came out deep where a shallow state is also seen; formation energies were 0.5 eV off for Schottky and Frenkel pairs, nearly all in halides, and a like calculation of neutral oxygen vacancies was 0.8 eV off."}, "notes": ["Charges from +1 to −1 were calculated, in a supercell of 56 atoms whose images lie 12.3 Å apart. There, at one mean-value k-point, away from Γ, VASP relaxed eleven defect structures with PBEsol, and then, with r²SCAN+rVV10, the best at each charge that the defect held. A relaxation stops, often at its first step in the second functional, once it is predicted to gain under 4 meV more in the first or 8 meV in the second, and that gain is counted. One that runs out of steps may have up to 50 meV left. The size correction (after Kumagai and Oba) uses a static permittivity of 10.5 to 11.2 by axis.", "Only its likeliest places were calculated, so a lower one may have been missed. Only the nearest neighbours are listed, so longer bonds may be left out. HSE06 often makes so wide a gap too narrow, by a few tenths of an eV or, in the widest, by over 2 eV, so levels may lie further from one edge or both than is given, and one just inside the true gap may be missed. The edges' error also passes into the formation energies of charged states, and of those with a shallow or localised carrier.", "The remaining notes are on the crystal's structure and ground state.", "The gap in r²SCAN+rVV10 is typically 20 to 30% too narrow, by our tests."], "values": {"host_band_gap_eV": 3.61, "stable_charges": [1, -1], "transition_levels": [{"charges": "+1/-1", "above_valence_band_eV": 2.44, "below_conduction_band_eV": 1.17}], "formation_energy_with_fermi_level_at_valence_band_top_eV": {"+1": -0.54, "0": 2.16, "-1": 4.34}, "formation_energy_with_fermi_level_in_mid_gap_eV": 1.27, "growth_for_these_energies": {"favours_the_defect": "most", "chemical_potentials_from_elements_at_0_K_eV": {"H": -0.71}, "in_equilibrium_with": ["H₂ gas at 1000 K and 1 bar"]}, "capture_of_a_carrier": {"charge_before": -1, "captures": "hole", "zero_phonon_line_eV": 2.18, "relaxation_energy_eV": 1.31, "mean_phonon_energy_meV": null, "huang_rhys_factor": null, "classical_barrier_to_nonradiative_capture_eV": null, "emission_peak_if_radiative_eV": 0.87, "emission_width_at_300_K_eV": 0.66}}, "structure": {"cell": {"a": 9.981, "b": 10.312, "c": 7.269}, "sites": [["Sr", "4a", 0, 0, 0], ["Sr", "4b", 0.25, 0.1912, 0.4607], ["Sn", "4b", 0.25, 0.2773, 0.9725], ["S", "4b", 0.25, 0.0701, 0.8145], ["S", "4b", 0.25, 0.4396, 0.7378], ["S", "8c", 0.0546, 0.2742, 0.1646]], "relaxed_in": "r²SCAN+rVV10", "starting_structure": "a measured one from the Crystallography Open Database"}, "ground_state": {"method": "r²SCAN+rVV10", "program": "our DFT code", "energy_above_hull_meV_per_atom": 20, "magnetic_order": "none"}, "notes_on_the_results": {"notes": ["Aligned by the mean electrostatic potential, HSE06's valence-band top lies 0.39 eV below r²SCAN+rVV10's, and its conduction-band bottom 0.17 eV above r²SCAN+rVV10's, whose gap is 3.05 eV with the supercell's settings. These values leave out spin–orbit coupling, which narrows the ground state's gap by 0.02 eV. Unless it is said below, a deep level stays put while those edges move, so its depth changes by that edge's shift.", "The level (+1/−1) takes more than one electron at once (negative U), and there the charge 0 lies 0.26 eV higher.", "At a charge of +1, it has 1 S at 1.37 Å. At a charge of −1, it has 1 Sn at 1.75 Å and 1 Sr at 2.27 Å.", "At a charge of −1 the defect can capture a hole from the valence-band top, which frees 2.18 eV. The atoms then rearrange, by 11.5 amu^½ Å in mass-weighted distance, and give 1.31 eV to phonons, so the emission peaks at 0.87 eV. Of that relaxation, 0.18 eV is the correction for the cell's size, mostly for the ions' polarisation beyond it. The motion and its forces are only those within the cell. An atom moves by 1.5 Å or more, so that distance is too long if a like site lies nearer. By the forces that set off that motion, the phonons' mean energy is 38 meV, and so the Huang–Rhys factor is 35. That makes the band 0.52 eV wide at half its height in the cold, and 0.66 eV at 300 K. The two states' parabolas cross 0.14 eV up, which is the classical barrier to capture without light. Any error in HSE06's gap passes into these energies. This capture is at the level (0/−1), 2.18 eV above the valence-band top and 1.43 eV below the conduction-band bottom. That isn't among the levels above, since the state at a charge of 0 misses being stable by 0.26 eV where it comes nearest. In that state, with one unpaired electron and 84% of the atoms' spin on one Sn and three S, it has 1 S at 1.36 Å. One pair of parabolas doesn't describe so long a move, so the phonons' energy, the Huang–Rhys factor and the barrier can't be trusted. The hole is taken from its band's edge, though by this method it first traps itself in this crystal, by 0.26 eV, which would lower the zero-phonon line by as much. In our tests in GaN, this method's emission peaks were 0.15 to 0.9 eV too low.", "H₂ is taken as no richer than at 1000 K and 1 bar, and all else is at 0 K. Steam and hydrogen's other gaseous compounds are counted only as solids at 0 K, so in a crystal that hydrogen reduces easily the true formation energy is higher. With the Fermi level less than 0.54 eV above the valence-band top its energy is below zero, so it would form until it had pushed the Fermi level back."]}, "run_times": {"this_property": ["Our DFT code, r²SCAN single point, 2 runs (14 atoms): 14 s (32 k-points) and 26 s (108 k-points) on 4 vCPUs (AMD EPYC).", "Our DFT code, r²SCAN single point with band energies (14 atoms, 32 k-points, bands at 55 k-points): 16 s on 16 vCPUs (AMD EPYC).", "Our DFT code, r²SCAN single point with band energies (14 atoms, 32 k-points, bands at 15 k-points): 21 s on 4 vCPUs (AMD EPYC).", "Our DFT code, HSE06 single point with band energies (14 atoms, 18 k-points, bands at 2 k-points): 54 s on 16 vCPUs (AMD EPYC).", "Our DFT code, r²SCAN single point with band energies (14 atoms, 63 k-points, bands at 4 k-points): 15 s on 4 vCPUs (AMD EPYC).", "Our DFT code, r²SCAN DFPT Γ-point phonons, permittivity and Born charges with their ground state (14 atoms, 32 k-points, further k-points of its own for the field's response): 35 s on 16 vCPUs (AMD EPYC).", "pydefect, finite-size charge corrections, 12 runs: 2 s each on 4 vCPUs (AMD EPYC), summing to 24 s.", "Its runs, timed or not, include those on the perfect crystal, and any on an element, but not those behind its hull of competing phases."]}}